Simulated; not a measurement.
{"formula": "Y1.25Sc0.75O3", "space_group": "Ia-3", "property": "random alloy", "of": {"alloy": "(Y1-xScx)2O3", "x": 0.375}, "method": {"name": "r²SCAN on a special quasirandom cell of 120 atoms, at 0 K and without the entropy of mixing; the gap is HSE06's without spin–orbit coupling, self-consistent on one k-point, plus what a dense mesh adds in the end members, and with degenerate band edges averaged", "program": "The DFT code, and icet 4.0 for the arrangement", "known_error": "In our tests on crystals other than halides to which it gave 4 to 6 eV, HSE06 missed 14 measured band gaps by 0.4 eV on average, nearly always too narrow, and 28 edges of absorption by as much, either way; in 15 alloys, mostly of tetrahedral semiconductors, its bowing was 0.2 eV off on average."}, "notes": ["The distances are means over each shared site's 6 nearest atoms.", "Sc is spread evenly over 2 kinds of site, though real atoms may prefer one.", "The formation energy is relative to hcp Y (ferromagnetic in r²SCAN, unlike the real metal; the moments lower it by about 40 meV per atom), hcp Sc (ferromagnetic in r²SCAN, unlike the real metal; the moments lower it by about 40 meV per atom) and O₂ molecules.", "Our list of phases has no other structure of this formula, so none was compared.", "Coordinates of k are in the reciprocal axes of the conventional cell."], "caution": "Some of these results are doubtful; see the notes after them.", "values": {"band_gap_eV": 5.78, "band_gap_with_spin_orbit_eV": 5.78, "gap_type": "indirect", "valence_top_at": "near k = (0.53, 0, 0)", "conduction_bottom_at": "Γ", "least_direct_gap_eV": 5.84, "end_members_gaps_in_this_structure_eV": {"Y2O3": 5.65, "Sc2O3": 5.69}, "mixing_energy_meV_per_atom": 28.8, "interaction_parameter_eV_per_shared_site": 0.308, "formation_energy_eV_per_atom": -3.837, "density_g_per_cm3": 4.66, "volume_Å3_per_atom": 13.75, "volume_above_vegards_law_percent": 0.1, "mean_nearest_neighbour_distances_Å": {"Y–O": 2.27, "Sc–O": 2.16}}, "structure": {"cell": {"a": 10.322}, "sites": [[{"Y": 0.625, "Sc": 0.375}, "8a", 0, 0, 0], [{"Y": 0.625, "Sc": 0.375}, "24d", 0.283, 0, 0.25], ["O", "48e", 0.0979, 0.1416, 0.6301]], "relaxed_in": "r²SCAN", "starting_structure": "one between the relaxed Y2O3 and Sc2O3, both begun in the structure of Y2O3, which is a measured one from the Crystallography Open Database"}, "ground_state": {"method": "r²SCAN", "program": "dft", "energy_above_hull_meV_per_atom": 33}, "notes_on_the_results": {"notes": ["The gap lies 0.1 eV above the line between the end members', and may be too wide by about as much, since so small a cell lacks the larger clusters that would narrow it. The bowing is in the same doubt.", "Among measured and predicted phases the hull is of Y3ScO6 (R-3) and Sc2O3 (Ia-3), and lies 4 meV per atom below the end members in this structure, from which the mixing energy is taken.", "The structure is the supercell's average, in Y2O3's symmetry, and the atoms lie up to 0.20 Å from its sites. A learned potential took the relaxation's first steps, and DFT finished it."]}, "run_times": {"this_property": ["The learned potential PET-MAD, first guess at the structure, which DFT may not use, 2 runs (40 atoms): 11 to 13 s each on 4 vCPUs.", "r²SCAN single point, 5 runs (40 atoms): from 15 s (4×4×4 k-mesh) to 53 s (3×3×3 k-mesh, spin-polarised) on 4 vCPUs, summing to 2.6 min.", "r²SCAN single point (40 atoms, 5×5×5 k-mesh): 6 s on 16 vCPUs (AMD EPYC).", "r²SCAN relaxation, 3 runs: from 12 s (40 atoms, 3×3×3 k-mesh, 4 steps) to 6.8 min (120 atoms, 2×2×2 k-mesh, 5 steps) on 16 vCPUs (AMD EPYC), summing to 7.2 min.", "r²SCAN single point with band energies, 2 runs (40 atoms, 3×3×3 k-mesh): 2 s (bands at 12 k-points) and 3 s (bands at 26 k-points) on one H100 GPU.", "r²SCAN single point with band energies, 2 runs: 11 s (40 atoms, 3×3×3 k-mesh, bands at 25 k-points) and 9.8 min (120 atoms, 1 k-point, bands at 14 k-points) on 16 vCPUs.", "r²SCAN single point with band energies, 3 runs (40 atoms): from 16 s (3 k-points, bands at 3 k-points) to 20 s (3×3×3 k-mesh, bands at 2 k-points) on 4 vCPUs (Intel Xeon), summing to 53 s.", "The learned potential PET-MAD, relaxations of the shaken end members, with the choice of their supercell (120 atoms): 32 s on 4 vCPUs (Intel Xeon).", "HSE06 single point with band energies, 4 runs (40 atoms, bands at 3 k-points): from 2.3 min (3×3×3 k-mesh) to 2.9 min (2×2×2 k-mesh) on 16 vCPUs, summing to 11 min.", "icet and the learned potential PET-MAD, search for a special quasirandom structure, and its relaxation to start DFT from (120 atoms): 44 s on 4 vCPUs (Intel Xeon).", "r²SCAN+SOC single point with band energies, 2 runs (40 atoms, 3 k-points, bands at 3 k-points): 90 s to 1.8 min each on 16 vCPUs (Intel Xeon).", "HSE06 single point with unfolded bands (120 atoms, 1 k-point, bands at 3 k-points): 25 min on 16 vCPUs (AMD EPYC).", "Together these used 15 vCPU-hours and 5 s of an H100.", "Its runs, timed or not, include those on its pure end members."]}}